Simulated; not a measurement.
{"formula": "Tl3Hg2ZnF9", "space_group": "P-3m1", "property": "orbital make-up of the electronic states", "method": {"name": "r²SCAN, with Löwdin's projections of the states", "program": "our DFT code", "known_error": "In our tests on 61 crystals, our DFT code and VASP agreed within 0.05 eV on a centre and 1 point on a share nine times in ten, but another choice of orbitals often changes a share by 10 to 60% of itself, and typically moves a centre by 0.1 eV, or by 0.3 for an early metal's d and 0.7 for a metal's p."}, "notes": ["Our DFT code projects the states on free atoms' orbitals, made orthogonal by Löwdin's method, and our own script averages over energy, so counts and shares are approximate.", "A shell's centre is the mean energy of the middle 80% of its filled states, over all its element's atoms, and its marks are the means around their 10% and 90% points. Its count includes its share of the bonds, so a formally empty shell has one too.", "What a shell has below the lowest energy that is counted, as in the 2s bands of N, O and F, is left out, so its count can be short.", "In our tests against measurement (in arXiv:1505.05245 and arXiv:2007.11150), r²SCAN put the d states of Zn and Cd 1.6 to 3.2 eV too high.", "The shares of the highest filled and the lowest empty state are means over any states that are degenerate with them. Those within 0.3 eV can differ, since a flatter band nearby can outweigh that state.", "These states are calculated without spin–orbit coupling, which would split Hg 5d and Tl 6p.", "The remaining notes are on the crystal's structure and ground state.", "Without spin–orbit coupling, the gap in r²SCAN of a halide of Tl or Pb is typically about 10% too narrow."], "caution": "Some of these results are doubtful; see the notes after them.", "structure": {"cell": {"a": 6.206, "c": 7.53}, "sites": [["Tl", "1a", 0, 0, 0], ["Tl", "2d", "1/3", "2/3", 0.3202], ["Hg", "2d", "1/3", "2/3", 0.8116], ["Zn", "1b", 0, 0, 0.5], ["F", "3e", 0.5, 0, 0], ["F", "6i", 0.1528, 0.8472, 0.655]], "relaxed_in": "r²SCAN", "starting_structure": "a calculated one from the Alexandria database"}, "values": {"filled_shells": {"Tl 6s": {"electrons_per_atom": 1.9, "centre_eV": -2.59, "lower_mark_eV": -5.0, "upper_mark_eV": -1.0}, "Tl 6p": {"electrons_per_atom": 0.4, "centre_eV": -3.25, "lower_mark_eV": -5.1, "upper_mark_eV": -2.0}, "Hg 5d": {"electrons_per_atom": 9.9, "centre_eV": -4.37, "lower_mark_eV": -5.9, "upper_mark_eV": -1.7}, "Zn 3d": {"electrons_per_atom": 9.9, "centre_eV": -3.47, "lower_mark_eV": -5.1, "upper_mark_eV": -1.5}, "F 2p": {"electrons_per_atom": 5.7, "centre_eV": -2.91, "lower_mark_eV": -5.4, "upper_mark_eV": -1.3}}, "shares_within_0.3_eV_of_the_valence_band_top_percent": {"F 2p": 60, "Hg 5d": 26, "Zn 3d": 12, "the rest": 1}, "shares_within_0.3_eV_of_the_conduction_band_bottom_percent": {"F 2p": 13, "Tl 6p": 10, "Tl 6s": 7, "the rest": 69}, "shares_of_the_highest_filled_state_percent": {"F 2p": 61, "Hg 5d": 26, "Zn 3d": 13}, "shares_of_the_lowest_empty_state_percent": {"Tl 6s": 10, "F 2p": 3, "the rest": 86}}, "ground_state": {"method": "r²SCAN", "program": "our DFT code", "energy_above_hull_meV_per_atom": 23, "magnetic_order": "none"}, "notes_on_the_results": {"notes": ["Energies are from the valence-band top, and states are counted down to −12 eV, or −17 for Tl 6s, Hg 5d and Zn 3d. A shell may have gaps between its marks, so its centre is a mean and needn't be a level. Weight in a distant band can pull a mark far out, and the centre too.", "The rest of the states lies in shells that aren't named, such as most elements' outer s, or in no orbital, as between the atoms. At the conduction-band bottom it is so large that the named shells are a poor description. Most metals' empty p shells aren't projected on, so their neighbours' counts and shares take in part of that weight."]}, "run_times": {"this_property": ["Our DFT code, r²SCAN single point with density of states (15 atoms, 100 k-points, 968-point k-mesh for the density of states): 23 s on 16 vCPUs (Intel Xeon)."]}}